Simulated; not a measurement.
{"formula": "Sr2CaP2", "space_group": "Ibam", "property": "point defect", "of": {"defect": "P vacancy"}, "method": {"name": "r²SCAN+rVV10 supercell at one k-point, searched from several starting structures in PBEsol, corrected for its size, and set against HSE06's band edges", "program": "VASP 6.6.1, with our DFT code for the band edges and the permittivity, and pydefect 0.10.1 for the correction", "known_error": "Seven anion vacancies' levels were 0.6 eV from measured ones on average; formation energies were 0.5 eV off for Schottky and Frenkel pairs, nearly all in halides, and a like calculation of neutral oxygen vacancies was 0.8 eV off."}, "notes": ["Charges from +3 to −1 were calculated, in a supercell of 50 atoms whose images lie 11.9 Å apart. There, at one mean-value k-point, away from Γ, VASP relaxed eleven defect structures with PBEsol, and then, with r²SCAN+rVV10, the best at each charge that the defect held. A relaxation stops, often at its first step in the second functional, once it is predicted to gain under 4 meV more in the first or 8 meV in the second, and that gain is counted. One that runs out of steps may have up to 50 meV left. The size correction (after Kumagai and Oba) uses a static permittivity of 11 to 43 by axis.", "The remaining notes are on the crystal's structure and ground state.", "The gap in r²SCAN+rVV10 is typically 20 to 30% too narrow, by our tests."], "caution": "Some of these results are doubtful; see the notes after them.", "structure": {"cell": {"a": 7.665, "b": 11.888, "c": 6.544}, "sites": [["Sr", "8j", 0.1401, 0.3535, 0], ["Ca", "4a", 0, 0, 0.25], ["P", "8j", 0.2471, 0.1105, 0]], "relaxed_in": "r²SCAN+rVV10", "starting_structure": "a calculated one from the Alexandria database"}, "values": {"host_band_gap_eV": 1.96, "stable_charges": [2, 1, 0], "transition_levels": [{"charges": "+2/+1", "above_valence_band_eV": 0.75, "below_conduction_band_eV": 1.21}, {"charges": "+1/0", "above_valence_band_eV": 1.56, "below_conduction_band_eV": 0.41}], "formation_energy_with_fermi_level_at_valence_band_top_eV": {"+3": -0.66, "+2": -0.87, "+1": -0.12, "0": 1.43, "-1": 3.93}, "formation_energy_with_fermi_level_in_mid_gap_eV": 0.86, "growth_for_these_energies": {"favours_the_defect": "most", "chemical_potentials_from_elements_at_0_K_eV": {"P": -2.57}, "in_equilibrium_with": ["the phases into which the crystal would decompose, in its place", "solid Sr₃P₂ from the Materials Project", "solid Sr₅P₃ (structure by analogy)"]}, "opposite_growth": {"chemical_potentials_from_elements_at_0_K_eV": {"P": -1.69}, "in_equilibrium_with": ["the phases into which the crystal would decompose, in its place", "solid Sr₃P₂ from the Materials Project", "solid Sr₅P₄ (structure by analogy)"], "adds_to_formation_energy_eV": 0.88}, "unpaired_electrons": {"+2": 1, "+1": 0, "0": 1}, "capture_of_a_carrier": {"charge_before": 2, "captures": "electron", "zero_phonon_line_eV": 1.21, "relaxation_energy_eV": 0.33, "mean_phonon_energy_meV": 22, "huang_rhys_factor": 14.9, "classical_barrier_to_nonradiative_capture_eV": 0.58, "emission_peak_if_radiative_eV": 0.88, "emission_width_at_300_K_eV": 0.32}}, "ground_state": {"method": "r²SCAN+rVV10", "program": "our DFT code", "energy_above_hull_meV_per_atom": 49, "magnetic_order": "none"}, "notes_on_the_results": {"notes": ["Aligned by the mean electrostatic potential, HSE06's valence-band top lies 0.29 eV below r²SCAN+rVV10's, and its conduction-band bottom 0.13 eV above r²SCAN+rVV10's, whose gap is 1.54 eV with the supercell's settings. Unless it is said below, a deep level stays put while those edges move, so its depth changes by that edge's shift.", "At a charge of +2, with one unpaired electron and 52% of the atoms' spin on two Ca, one Sr and two P, its 2 nearest Ca (at first 2.83 Å away) move by under 0.05 Å on average, and its 5 nearest Sr (at first 3.00 to 3.41 Å away) move by 0.1 to 0.4 Å outwards. At a charge of +1, its 2 nearest Ca (at first 2.83 Å away) move about 0.05 Å inwards, and its 5 nearest Sr (at first 3.00 to 3.41 Å away) move by up to 0.3 Å outwards and 0.1 Å inwards. At a charge of 0, with one unpaired electron and 58% of the atoms' spin on two Ca and two Sr, its 2 nearest Ca (at first 2.83 Å away) move about 0.1 Å inwards, and its 5 nearest Sr (at first 3.00 to 3.41 Å away) move by up to 0.2 Å outwards and 0.1 Å inwards.", "These energies put the crystal 49 meV per atom above its competing phases of other formulas, so it is taken as level with them, which narrows the chemical potentials' range or fixes them.", "At a charge of +2 the defect can capture an electron from the conduction-band bottom, which frees 1.21 eV. The atoms then move, by 3.0 amu^½ Å in mass-weighted distance, and give 0.33 eV to phonons, so the emission peaks at 0.88 eV. Of that relaxation, 0.19 eV is the correction for the cell's size, mostly for the ions' polarisation beyond it. The motion and its forces are only those within the cell. By the forces that set off that motion, the phonons' mean energy is 22 meV, and so the Huang–Rhys factor is 15. That makes the band 0.20 eV wide at half its height in the cold, and 0.32 eV at 300 K. The two states' parabolas cross 0.58 eV up, which is the classical barrier to capture without light. Any error in HSE06's gap passes into these energies. Stiff modes rule the phonons' mean energy, so the Huang–Rhys factor is a lower bound. In our tests in GaN, this method's emission peaks were 0.15 to 0.9 eV too low.", "With the Fermi level less than 0.44 eV above the valence-band top its energy is below zero, so it would form until it had pushed the Fermi level back.", "At a charge of −1, where it isn't stable, the last carriers may be the band's own, which only so small a cell holds near the defect."]}, "run_times": {"this_property": ["Our DFT code, r²SCAN single point, 2 runs (10 atoms): 6 s (32 k-points) and 10 s (144 k-points) on 4 vCPUs (AMD EPYC).", "Our DFT code, r²SCAN single point with band energies, 3 runs (10 atoms): from 7 s (32 k-points, bands at 4 k-points) to 14 s (32 k-points, bands at 63 k-points) on 4 vCPUs, summing to 33 s.", "Our DFT code, HSE06 single point with band energies (10 atoms, 32 k-points, bands at 1 k-point): 48 s on 16 vCPUs (Intel Xeon).", "Our DFT code, r²SCAN DFPT Γ-point phonons, permittivity and Born charges with their ground state (10 atoms, 48 k-points, further k-points of its own for the field's response): 56 s on 16 vCPUs (AMD EPYC).", "Our DFT code, r²SCAN DFPT Γ-point phonons with their ground state (10 atoms, 240 k-points): 97 s on 16 vCPUs (Intel Xeon).", "pydefect, finite-size charge corrections, 14 runs: 2 to 3 s each on 4 vCPUs, summing to 37 s.", "Its runs, timed or not, include those on the perfect crystal, and any on an element, but not those behind its hull of competing phases."]}}